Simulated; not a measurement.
{"formula": "ZnGa4As4S", "space_group": "R3m", "property": "self-trapping of a carrier as a small polaron", "of": {"carrier": "electron"}, "method": {"name": "r²SCAN supercell at one k-point, searched from several distortions in PBEsol, with the carrier's self-interaction avoided by taking its energy from an orbital of the distorted, neutral cell and its forces from a run with a twentieth of it", "program": "VASP 6.6.1, with our DFT code for the permittivities", "known_error": "In 34 cases in oxides and halides, of which only three were free holes, it agreed with measurement on whether a carrier traps itself."}, "notes": ["A starting distortion around a single atom was calculated for Ga, and for no other element. A lower state may have been missed, since the starting structures covered three of the four sites of Ga.", "Only a few of the crystal's bonds and sites were distorted, so a trap elsewhere isn't ruled out."], "structure": {"cell": {"a": 3.977, "c": 48.6}, "sites": [["Zn", "3a", 0, 0, 0], ["Ga", "3a", 0, 0, 0.1994], ["Ga", "3a", 0, 0, 0.3978], ["Ga", "3a", 0, 0, 0.6003], ["Ga", "3a", 0, 0, 0.7985], ["As", "3a", 0, 0, 0.1486], ["As", "3a", 0, 0, 0.5496], ["As", "3a", 0, 0, 0.7477], ["As", "3a", 0, 0, 0.9505], ["S", "3a", 0, 0, 0.3501]], "relaxed_in": "r²SCAN", "starting_structure": "a calculated one, made by putting other elements into a structure from the Materials Project or the Crystallography Open Database and relaxing it with the learned potential PET-OMat"}, "values": {"trapping_energy_eV": 0.0}, "ground_state": {"method": "r²SCAN", "program": "our DFT code", "energy_above_hull_meV_per_atom": 22, "magnetic_order": "none"}, "notes_on_the_results": {"notes": ["The supercell has 70 atoms, and its images lie 10.5 Å apart. In that cell, at one mean-value k-point, away from Γ, VASP relaxed four starting distortions with PBEsol, in which none bound the electron, and then the likeliest of them with r²SCAN. In r²SCAN, at that k-point, the undistorted cell's lowest empty orbital is 57% on Ga, 31% on As and 6% on S, counting only what lies within spheres about the atoms, which would miss much of it if it is s-like.", "No self-trapped electron was found. From the likeliest starting structure it spread too far to count as localised in both functionals, even when the forces that it exerts on the atoms were artificially increased. So the trapping energy is given as 0. A large polaron, wider than the cell, isn't ruled out.", "The remaining notes are on the crystal's structure and ground state.", "At its size, the gap in r²SCAN is typically 20 to 40% too narrow, by our tests, and can be under half the real one."]}, "run_times": {"this_property": ["Our DFT code, r²SCAN single point (10 atoms, 49 k-points): 7 s on 4 vCPUs (Intel Xeon 6975P-C).", "Our DFT code, r²SCAN DFPT Γ-point phonons, permittivity and Born charges with their ground state (10 atoms, 121 k-points, 484-point k-mesh for the density and further k-points of its own for the field's response): 3.0 min on 16 vCPUs (AMD EPYC).", "pydefect, finite-size charge corrections: 2 s on 4 vCPUs (Intel Xeon)."]}}